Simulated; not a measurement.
{"formula": "BiTaO4", "space_group": "Pnna", "property": "relaxed structure and ground state", "method": {"name": "LAK", "program": "VASP 6.6.1", "in_general": "The crystal is relaxed with density functional theory in VASP, a plane-wave PAW code, using LAK, a meta-GGA functional, with spin. DFT starts from a learned potential's guess (PET-MAD or PET-OMat) where that lies near the starting structure, and from the starting structure too where the guess goes far. A few collinear magnetic orders are tried wherever a moment survives, and the relaxation keeps the starting symmetry unless such an order lowers it. All this is at 0 K, for perfectly ordered crystals, without zero-point energy, spin–orbit coupling, a Hubbard U or long-range dispersion forces. VASP gives the energies, forces and stresses, and our own optimiser moves the atoms and the cell, with the stress corrected for the finite cutoff.", "caveats": ["Spin–orbit coupling, which is left out, may narrow this gap. In our tests on 266 insulators with bismuth, pooled over methods from PBE and r²SCAN to hybrids and G₀W₀, it took 0.45 eV off the gap in the median, and up to 1.7."]}, "values": {"volume_Å3_per_atom": 14.24, "density_g_per_cm3": 8.82, "formation_energy_eV_per_atom": -2.496, "band_gap_eV": 3.54, "least_direct_gap_eV": 3.56, "magnetic_order": "none"}, "structure": {"cell": {"a": 5.722, "b": 11.866, "c": 5.034}, "sites": [["Bi", "4c", 0.25, 0, 0.22], ["Ta", "4d", 0.642, 0.25, 0.25], ["O", "8e", 0.0868, 0.0978, 0.9093], ["O", "8e", 0.1403, 0.6967, 0.0043]], "relaxed_in": "LAK", "starting_structure": "a measured one from the Crystallography Open Database", "before_relaxation": {"space_group": "Pnna", "cell": {"a": 5.638, "b": 11.773, "c": 4.961}, "sites": [["Bi", "4c", 0.25, 0, 0.2208], ["Ta", "4d", 0.6371, 0.25, 0.25], ["O", "8e", 0.081, 0.093, 0.906], ["O", "8e", 0.136, 0.697, 0.037]]}}, "measured": ["Measured at an unlisted temperature: a = 5.638 Å, b = 11.773 Å and c = 4.961 Å (Lee et al., Journal of Solid State Chemistry 174, 310, 2003; COD 1532721). The relaxed volume is 3.8% larger. In the measured cell, the relaxed fractional coordinates put every atom within 0.17 Å of its measured place."], "notes_on_the_results": {"notes": ["Relaxed BiTaO₄: space group Pnna, 24 atoms in the primitive cell, 14.24 Å³ per atom, 8.82 g/cm³", "Neighbours: Bi has 6 O (2 at 2.16, 2 at 2.34 and 2 at 2.79 Å). Ta has 6 O (2 at 1.89, 2 at 2.00 and 2 at 2.13 Å) [TaO₆ octahedron, uneven bonds, angles 81 to 98°]. O1 has 1 Ta at 2.00 Å and 2 Bi at 2.16 and 2.34 Å. O2 has 2 Ta at 1.89 and 2.13 Å (142° apart) and 1 Bi at 2.79 Å. The shortest Bi–Bi distance is 3.62 Å, Bi–Ta 3.72 Å and Ta–Ta 3.81 Å.", "DFT ends in this structure both from the starting structure and from a learned potential's guess.", "Formation energy: −2.496 eV per atom, from rhombohedral Bi (space group R-3m), bcc Ta (space group Im-3m) and O₂ molecules.", "Magnetism: no moments survive from a start with parallel spins.", "Band gap (LAK): 3.54 eV, indirect, from Γ to a point near k = (0.19, 0, 0). At their nearest, the two edges' k-points lie 0.21 Å⁻¹ apart. The least direct gap is 3.56 eV, at Γ. Spin–orbit coupling, which is left out, may narrow this gap. In our tests on 266 insulators with bismuth, pooled over methods from PBE and r²SCAN to hybrids and G₀W₀, it took 0.45 eV off the gap in the median, and up to 1.7. Here k is in the reciprocal axes of the conventional cell."]}, "run_times": {"this_calculation": ["VASP, LAK single point, 2 runs (24 atoms, 18 k-points, spin-polarised, light settings): 13 min each on 4 vCPUs (AMD EPYC).", "VASP, LAK single point (24 atoms, 60 k-points): 3.7 min on 16 vCPUs (AMD EPYC).", "The learned potential PET-OMat, finite-difference Hessian to precondition DFT's relaxation, 2 runs (24 atoms): 11 s each on 4 vCPUs (AMD EPYC).", "VASP, LAK relaxation, 2 runs (24 atoms): 8.9 min (18 k-points, 4 steps) and 24 min (12 k-points, 7 steps) on 16 vCPUs (AMD EPYC).", "VASP, LAK single point with band energies (24 atoms, 24 k-points, bands at 90 k-points): 12 min on 16 vCPUs (AMD EPYC).", "Together these used 15 vCPU-hours."]}}